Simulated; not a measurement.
{"formula": "BaSnO2", "space_group": "P2_1/c", "property": "Bader charges", "method": {"name": "r²SCAN, with Bader's analysis of the density", "program": "our DFT code", "known_error": "In our tests on over 100 crystals, our DFT code's and VASP's mean charges of an element differed by 0.01 e in the median, and by about 0.3 e at most, in perchlorates, where our DFT code's match a calculation with all the electrons."}, "notes": ["A Bader charge is not an oxidation state: in a salt it's usually smaller, and in an alloy it also counts how the atoms share the space.", "Our own script averages the atoms' charges, and gives any maximum of the density on a bond between two like atoms of a non-metal or metalloid to those atoms.", "The values leave out spin–orbit coupling.", "The remaining notes are on the crystal's structure and ground state.", "The gap in r²SCAN is typically 20 to 30% too narrow, by our tests."], "values": {"mean_charges_e": {"Ba": 1.55, "Sn": 1.24, "O": -1.39}, "mean_basin_volumes_Å3": {"Ba": 24.7, "Sn": 23.2, "O": 15.7}}, "structure": {"cell": {"a": 5.268, "b": 11.015, "c": 5.464, "beta": 92.37}, "sites": [["Ba", "4e", 0.0149, 0.1263, 0.2418], ["Sn", "4e", 0.4893, 0.6285, 0.7556], ["O", "4e", 0.1221, 0.1288, 0.7329], ["O", "4e", 0.448, 0.6979, 0.1063]], "relaxed_in": "r²SCAN", "starting_structure": "a calculated one from the Open Quantum Materials Database"}, "ground_state": {"method": "r²SCAN", "program": "our DFT code", "energy_above_hull_meV_per_atom": 89, "magnetic_order": "none"}, "run_times": {"this_property": ["Our DFT code, r²SCAN single point with Bader charges (16 atoms, 128 k-points): 11 s on 16 vCPUs (AMD EPYC)."]}}